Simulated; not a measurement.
{"formula": "MnFe14Zn", "space_group": "Cmmm", "property": "magnetic ground state among collinear orders", "method": {"name": "r²SCAN", "program": "dft", "known_error": "On metals of V to Ni other than oxides and halides in our tests, it told rightly whether a magnet has a net moment or is an antiferromagnet in 82 of 96, made strong magnets' net moments 14% too large on average, and gave moments to 13 of 22 that have no magnetic order. Its competing phases and elements may have used any of our builds. Put on one zero, their energies agreed within 0.13 meV per atom in nine of ten, but about one magnetic run in fifty ended in another state."}, "notes": ["The moments are spins alone, and a site's is that within a sphere whose radius is about 0.4 of its atom's shortest bond.", "A label such as Fe1 counts that element's sites, in the structure's order.", "Moments that are too large can reverse the polarisation's sign, as they do in iron.", "r²SCAN puts the magnetic metals Cr, Fe and Co too low in energy beside many of their compounds, so one that has been made can seem unstable, most of all where that element is among its competing phases.", "In our tests r²SCAN made most magnetic metals' net moments too large, a few by over half. A weak moment can be several times too large, and even a large one may not be real."], "caution": "Some of these results are doubtful; see the notes after them.", "structure": {"cell": {"a": 5.788, "b": 8.178, "c": 8.111}, "sites": [["Mn", "2a", 0, 0, 0], ["Fe", "2c", 0.5, 0, 0.5], ["Fe", "2d", 0, 0, 0.5], ["Fe", "4e", 0.25, 0.25, 0], ["Fe", "4f", 0.25, 0.25, 0.5], ["Fe", "8n", 0, 0.2469, 0.2474], ["Fe", "8o", 0.2515, 0, 0.2579], ["Zn", "2b", 0.5, 0, 0]], "relaxed_in": "r²SCAN", "starting_structure": "a calculated one from the Alexandria database"}, "values": {"magnetic_order": "ferromagnetic", "kind_of_order_is_decided_in_this_method": true, "net_moment_μB_per_formula_unit": 40.18, "magnetisation_T": 2.44, "site_moments_μB": {"Mn": 3.3, "Fe1": 2.73, "Fe2": 2.76, "Fe3": 2.7, "Fe4": 2.88, "Fe5": 2.78, "Fe6": 2.83, "Zn": -0.1}, "spin_polarisation_at_fermi_level_percent": -61, "list_of_orders": [{"order": "parallel spins", "energy_meV_per_magnetic_atom": 0}, {"order": "Fe opposed to Mn (spins opposed in none of the Fe1–Fe6 pairs at 2.43 Å, none of the Fe2–Fe6 pairs at 2.45 Å, none of the Fe3–Fe5 pairs at 2.47 Å and all of the Fe3–Mn pairs at 2.50 Å)", "energy_meV_per_magnetic_atom": 7.0}, {"order": "spins opposed in none of the Fe1–Fe6 pairs at 2.43 Å, none of the Fe2–Fe6 pairs at 2.45 Å, half of the Fe3–Fe5 pairs at 2.47 Å and none of the Fe3–Mn pairs at 2.50 Å", "energy_meV_per_magnetic_atom": 39}, {"order": "spins opposed in all of the Fe1–Fe6 pairs at 2.43 Å, none of the Fe2–Fe6 pairs at 2.45 Å, none of the Fe3–Fe5 pairs at 2.47 Å and all of the Fe3–Mn pairs at 2.50 Å", "energy_meV_per_magnetic_atom": 115}]}, "ground_state": {"method": "r²SCAN", "program": "dft", "energy_above_hull_meV_per_atom": 55}, "notes_on_the_results": {"notes": ["By their coarse meshes of k-points, the list's energies can be several meV off.", "The polarisation is averaged over about 0.1 eV, and is negative since it favours the minority spin.", "This is the lowest state found from 42 collinear starts. The list's distances and energies, per Mn or Fe atom, are from rougher runs with fewer k-points, on the structure relaxed from parallel spins. With the two compared states relaxed and with the full k-points, the best other state lies 4.7 meV per Mn or Fe atom higher. The list leaves out further states, from +86 up."]}}